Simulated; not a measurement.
{"series": "CHCF2*, on the clean faces of conductors", "what_changes": "the face", "about": "These values are gathered from the members' own records, and the series may have further members that aren't given here. A pair of members is compared in the methods that have both. The methods disagree on it if two put it in opposite orders, each by more than any stated margin, and it's otherwise too close to tell if one is within that margin. Signs are counted likewise. A percentage is null where the mean size is within the margin. Agreement between methods doesn't show that they're right.", "quantities": [{"quantity": "the energy of 2 CH4(g) + 2 HF(g) → CHCF2* + 4.5 H2(g), in eV", "methods_and_checks": ["Plane-wave PAW DFT. rev-vdW-DF2 made the structures and vibrations, from starts that learned potentials proposed, and r²SCAN+rVV10, optB88-vdW and RPBE are single points on those structures. optB88-vdW is close kin to rev-vdW-DF2, so their agreement shows little, and RPBE has no dispersion, so it binds large fragments too weakly. A star marks what is adsorbed. Each fragment is alone in its cell on a clean face, where a film that grows is crowded and rough. Energies are electronic, with no zero-point energy unless they say so. Against 9 binding energies of H, O and small molecules on Ru, Rh and Ir, derived from measurements, the mean absolute error was 0.33 eV (29% of the mean size) in rev-vdW-DF2, 0.49 (43%) in r²SCAN+rVV10, 0.33 (29%) in optB88-vdW and 0.29 (25%) in RPBE. In rev-vdW-DF2, all of them were too strong. RPBE's error is mostly that of NH₃ and two alkanes, which it binds too weakly or not at all. In rev-vdW-DF2, 7 differences between them of over 0.2 eV (0.61 on average) were 25% off, and 100% had the right sign. So rev-vdW-DF2 missed our pass mark (0.2 eV and 25%, with differences under 50% off and 85% right in sign). Trends between faces are barely tested. No measured case had a halogen, a precursor or a large ligand, or was on Mo or a compound."], "members": [{"member": "Ir(100)", "rev-vdW-DF2": 2.5, "r²SCAN+rVV10": 2.57, "optB88-vdW": 2.49, "RPBE": 3.68}, {"member": "Ir(111)", "rev-vdW-DF2": 2.64, "r²SCAN+rVV10": 2.73, "optB88-vdW": 2.63, "RPBE": 3.79}, {"member": "Rh(100)", "rev-vdW-DF2": 2.82, "r²SCAN+rVV10": 2.88, "optB88-vdW": 2.78, "RPBE": 3.99}], "agreement": {"margin": 0.05, "all methods but RPBE": {"on_each_member's_sign": {"agree": 3, "disagree": 0}, "on_each_pair's_order": {"agree": 3, "disagree": 0}}, "all methods": {"on_each_member's_sign": {"agree": 3, "disagree": 0}, "on_each_pair's_order": {"agree": 3, "disagree": 0}}, "r²SCAN+rVV10 against rev-vdW-DF2": {"on_each_member's_sign": {"agree": 3, "disagree": 0}, "on_each_pair's_order": {"agree": 3, "disagree": 0}, "mean_difference": 0.0733, "mean_absolute_difference_as_percent_of_the_mean_size": 2.8, "mean_absolute_difference_in_changes_between_members_as_percent_of_their_mean_size": 9.4}, "optB88-vdW against rev-vdW-DF2": {"on_each_member's_sign": {"agree": 3, "disagree": 0}, "on_each_pair's_order": {"agree": 3, "disagree": 0}, "mean_difference": -0.02, "mean_absolute_difference_as_percent_of_the_mean_size": 0.8, "mean_absolute_difference_in_changes_between_members_as_percent_of_their_mean_size": 9.4}, "RPBE against rev-vdW-DF2": {"on_each_member's_sign": {"agree": 3, "disagree": 0}, "on_each_pair's_order": {"agree": 3, "disagree": 0}, "mean_difference": 1.17, "mean_absolute_difference_as_percent_of_the_mean_size": 44.0, "mean_absolute_difference_in_changes_between_members_as_percent_of_their_mean_size": 9.4}}}]}